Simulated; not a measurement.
{"formula": "Zr4CON2", "space_group": "P2/m", "property": "electric field gradients and quadrupole couplings", "method": {"name": "r²SCAN", "program": "dft", "known_error": "In our tests on 74 crystals, 83 quadrupole couplings of various elements lay typically 10% from the measured ones, and within 25% four times in five, though small ones can be far off."}, "notes": ["The gradients are for atoms at rest. Vzz is the tensor's principal value of largest size. A coupling is the size of eQVzz/h, for the isotope's tabulated quadrupole moment Q (Stone, IAEA, INDC(NDS)-0833, 2021). A site's number counts its element's sites in the structure's order.", "At Zr1, Zr2, C and O, a coarser mesh of k-points may change the gradient by up to a quarter, or by 0.04 × 10²¹ V/m² where it is small."], "structure": {"cell": {"a": 5.642, "b": 3.266, "c": 5.681, "beta": 109.38}, "sites": [["Zr", "2m", 0.2624, 0, 0.767], ["Zr", "2n", 0.2527, 0.5, 0.2408], ["C", "1a", 0, 0, 0], ["O", "1f", 0, 0.5, 0.5], ["N", "1e", 0.5, 0.5, 0], ["N", "1g", 0.5, 0, 0.5]], "relaxed_in": "r²SCAN", "starting_structure": "a calculated one from the Alexandria database"}, "values": {"sites": {"Zr1": {"Vzz_1e21_V_per_m2": -9.4, "asymmetry": 0.09, "isotope": "91Zr", "quadrupole_coupling_size_MHz": 40.0, "highest_NQR_line_MHz": 12.0}, "Zr2": {"Vzz_1e21_V_per_m2": 9.16, "asymmetry": 0.11, "isotope": "91Zr", "quadrupole_coupling_size_MHz": 39.0, "highest_NQR_line_MHz": 11.7}, "C": {"Vzz_1e21_V_per_m2": 0.34, "asymmetry": 0.54}, "O": {"Vzz_1e21_V_per_m2": -0.68, "asymmetry": 0.06, "isotope": "17O", "quadrupole_coupling_size_MHz": 0.421, "highest_NQR_line_MHz": 0.126}, "N1": {"Vzz_1e21_V_per_m2": 0.64, "asymmetry": 0.19, "Vzz_axis": "at 51° to its shortest bond (to Zr)", "isotope": "14N", "quadrupole_coupling_size_MHz": 0.315, "highest_NQR_line_MHz": 0.251}, "N2": {"Vzz_1e21_V_per_m2": -0.54, "asymmetry": 0.64, "Vzz_axis": "at 52° to its shortest bond (to Zr)", "isotope": "14N", "quadrupole_coupling_size_MHz": 0.268, "highest_NQR_line_MHz": 0.244}}}, "ground_state": {"method": "r²SCAN", "program": "dft", "energy_above_hull_meV_per_atom": 48, "magnetic_order": "none"}, "notes_on_the_results": {"notes": ["By Löwdin's projections, N1's p orbital along the axis of Vzz holds 1.40 electrons, and the two across it 1.41 each on average; N2's p orbital along the axis of Vzz holds 1.43 electrons, and the two across it 1.43 each on average. These counts move charge from anions to cations, so they compare only between sites with like neighbours, and to about 0.03 electron. In our tests an imbalance of under 0.2 electron followed the gradient poorly."]}, "run_times": {"this_property": ["r²SCAN single point with electric field gradients, 2 runs (8 atoms): 14 s (1,936 k-points) and 15 s (3,888 k-points) on 16 vCPUs (AMD EPYC).", "r²SCAN single point (8 atoms, 864 k-points): 10 s on 16 vCPUs (AMD EPYC).", "Together these used 10 vCPU-minutes."]}}